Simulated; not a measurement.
{"formula": "CoCO3", "space_group": "R-3c", "property": "vacancy", "of": {"defect": "O vacancy", "charge": 0}, "method": {"name": "r²SCAN+U (U = 2.3 eV on Co) supercell, relaxed in a fixed cell", "program": "dft", "known_error": ""}, "notes": ["It is in an antiferromagnetic supercell of 130 atoms that repeats every 10.9 Å.", "With a U, the energy of elemental O has a shift that is fitted to measured formation enthalpies.", "In the compound the chemical potential of O is at most its element's, and wherever it is lower, the vacancy costs less by as much.", "Only the neutral defect was calculated, though in a crystal with a gap a charged one may cost less.", "The remaining notes are on the crystal's structure and ground state.", "In our tests on oxides, the gap in r²SCAN with a U missed measured ones by 0.5 eV on average, and was about as often too wide as too narrow.", "r²SCAN+U can choose the wrong magnetic order, or give one to a crystal that really has none."], "caution": "Some of these results are doubtful; see the notes after them.", "structure": {"cell": {"a": 4.673, "c": 14.862}, "sites": [["Co", "6b", 0, 0, 0], ["C", "6a", 0, 0, 0.25], ["O", "18e", 0.275, 0, 0.25]], "relaxed_in": "r²SCAN+U (U = 2.3 eV on Co)", "starting_structure": "a measured one from the Crystallography Open Database"}, "values": {"formation_energy_with_its_atom_put_in_its_element_eV": 5.16, "element_as": "O₂'s fitted energy", "change_of_net_moment_muB": 0.0}, "ground_state": {"method": "r²SCAN+U", "program": "dft", "energy_above_hull_meV_per_atom": 0, "magnetic_order": "antiferromagnetic"}, "notes_on_the_results": {"notes": ["Relaxing moves the nearest atom, C, by 0.20 Å inwards.", "The crystal's gap in r²SCAN+U is 3.24 eV, and the vacancy leaves 2.0 electrons in it, about 0.7 eV above the valence band.", "Taken as a simple anion's, the vacancy frees two electrons. A U can hold them on single atoms, so relaxations were started with them on chosen atoms, and with none chosen. In the lowest, no single atom with a U takes up much of them. Every start ended in that state. Other placements may be lower.", "A learned potential (PET-OMat) gave DFT its first guess, and found no other low minimum by pushing the atoms around this vacancy."]}, "run_times": {"this_property": ["The learned potential PET-OMat, relaxations of a supercell with a vacancy (129 atoms, 1 defect position): 2.5 min on 16 vCPUs (AMD EPYC).", "r²SCAN+U relaxation in a fixed cell, 3 runs (2×2×2 k-mesh, spin-polarised): from 1.9 min (130 atoms, 5 steps) to 4.3 min (129 atoms, 7 steps) on 16 vCPUs, summing to 11 min.", "r²SCAN+U relaxation in a fixed cell (129 atoms, 2×2×2 k-mesh, spin-polarised, 6 steps): 10 s on one H100 GPU.", "r²SCAN+U single point, 2 runs (10 atoms, spin-polarised): 14 s (104 k-points) and 86 s (351 k-points) on 4 vCPUs.", "r²SCAN+U single point (129 atoms, 3×3×3 k-mesh, spin-polarised): 3.8 min on 16 vCPUs (AMD EPYC).", "Together these used 4.6 vCPU-hours and 10 s of an H100.", "Its runs, timed or not, include those on the perfect crystal, but not any shared ones behind its element's energy."]}}